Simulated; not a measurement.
{"formula": "CaMn2Al10", "space_group": "Cmcm", "property": "Bader charges", "method": {"name": "r²SCAN, with Bader's analysis of the density", "program": "our DFT code", "known_error": "In our tests on over 100 crystals, our DFT code's and VASP's mean charges of an element differed by 0.01 e in the median, and by about 0.3 e at most, in perchlorates, where our DFT code's match a calculation with all the electrons."}, "notes": ["Sites are numbered by element in the order of the structure's list, and are given only where an element's atoms differ by 0.05 e or more.", "A Bader charge is not an oxidation state: in a salt it's usually smaller, and in an alloy it also counts how the atoms share the space.", "Our own script averages the atoms' charges, and gives any maximum of the density on a bond between two like atoms of a non-metal or metalloid to those atoms.", "Electrons between the atoms, as in an electride, count as an atom's unless the density has a maximum there.", "The remaining notes are on the crystal's structure and ground state.", "r²SCAN can give a metal moments that are too large, or that the real one lacks, and can choose the wrong order."], "structure": {"cell": {"a": 9.046, "b": 10.319, "c": 9.121}, "sites": [["Ca", "4c", 0, 0.1241, 0.25], ["Mn", "8d", 0.25, 0.25, 0], ["Al", "8e", 0.2299, 0, 0], ["Al", "8f", 0, 0.1578, 0.5982], ["Al", "8f", 0, 0.3765, 0.0445], ["Al", "8g", 0.1521, 0.6277, 0.25], ["Al", "8g", 0.2302, 0.3633, 0.25]], "relaxed_in": "r²SCAN", "starting_structure": "a calculated one from the Alexandria database"}, "values": {"mean_charges_e": {"Ca": 1.31, "Mn": -1.71, "Al": 0.21}, "charges_of_unlike_sites_e": {"Al1": 0.31, "Al2": 0.14, "Al3": 0.21, "Al4": 0.2, "Al5": 0.2}, "mean_basin_volumes_Å3": {"Ca": 13.4, "Mn": 21.0, "Al": 15.7}}, "ground_state": {"method": "r²SCAN", "program": "our DFT code", "energy_above_hull_meV_per_atom": 0, "magnetic_order": "antiferromagnetic"}, "run_times": {"this_property": ["Our DFT code, r²SCAN single point with Bader charges (52 atoms, 120 k-points, spin-polarised): 4.6 min on 16 vCPUs (AMD EPYC)."]}}